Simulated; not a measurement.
{"material": "amorphous BeMgO₂ on GaN", "family": "amorphous insulators on GaN and silicon carbide", "design": {"channel": "GaN", "host": "Be", "guest": "Mg", "share": 0.5, "nitrogen": 0}, "what": "one periodic stack of amorphous BeMgO₂ and GaN(0001), with two interfaces", "formula": "Be37Ga120Mg37H18N120O83", "method": "Quenched from the melt with the learned potential PET-MAD, and partly relaxed in r²SCAN with the channel's inner planes held. The barriers use this stack's line-up, HSE06 edges for the channel, and dielectric-dependent PBE0 edges for the vibrating glass. The channel is two mirrored halves, whose backs are capped with hydrogen and face each other across a gap.", "check_against_measurements": {"summary": "Barriers for holes were compared with 18 photoemission values from three groups, mostly of simple oxides on GaN. A change of insulator within one group's values was 0.63 eV off, against 1.03 eV for predicting no change, but among the metal oxides alone it was hardly better than predicting no change. Barriers for electrons failed the same check (1.6 eV off, no better than no change), and oxynitrides, the interface's own dipole and the other properties are unchecked.", "properties": {"barrier for holes": {"bar": "missed, with an error in a change of 0.63 eV, where 0.5 was allowed and predicting no change gives 1.03", "least_change_taken_as_resolved": "0.65 eV"}}, "failed": {"barrier for electrons": "an error in a change of 1.63 eV, against a bar of 0.50 and 1.60 for predicting no change"}}, "known_limit": "Against 12 measured cases on GaN and SiC, ten of this method's conduction edges were within about 0.8 eV, as often high as low. MgO's was about 3 eV too low, and that of an oxide of Al and Ti 1.5 eV too high. So a change in the barrier for electrons between insulators was no better than predicting none.", "caveats": ["By our own rule, a cell is partly crystallised if its cations' strongest Bragg peak is over half a perfect crystal's. Glassy ones have 0.15 to 0.4 of it, and some lie between.", "The hybrid's gaps of these glasses can miss those of real films by about 2 eV either way. Silica's is 9.9 eV against a measured 8.9 (Afanas'ev and Stesmans, 2000), and MgO's barriers on GaN are 2.3 eV for holes and 0.1 for electrons, against a measured 1.2 and 2.8 (Supardan and colleagues, 2019)."], "against_photoemission": "This very pair wasn't compared. In the check's MgO on GaN, the insulator's conduction edge over the channel's valence edge is 2.91 eV below one group's measured value, and the barrier for holes is 1.12 eV above one group's measured value. This design may miss by another amount.", "quench_ps": 13.8, "partly_crystallised": false, "strongest_bragg_peak_of_the_cations": 0.239, "barriers_ev": {"electrons": 2.609, "holes": 1.159}, "r2scan_gap_at_one_k_point_ev": 1.618, "largest_force_left_ev_angstrom": 0.103, "structure_from_learned_potential": {"lattice_angstrom": [[9.567, 5.524, 0.0], [-9.567, 5.524, 0.0], [0.0, 0.0, 45.901]], "sites_fractional": [["Ga", 0.999, 0.4934, 0.611], ["Ga", 0.1626, 0.8228, 0.6096], ["Ga", 0.0029, 0.9981, 0.6136], ["Ga", 0.1628, 0.3316, 0.6106], ["Ga", 0.3348, 0.6639, 0.6115], ["Ga", 0.3367, 0.1623, 0.6121], ["Ga", 0.494, 0.4914, 0.6105], ["Ga", 0.6647, 0.8251, 0.6117], ["Ga", 0.5009, 0.999, 0.6104], ["Ga", 0.6709, 0.3341, 0.612], ["Ga", 0.8354, 0.6622, 0.6102], ["Ga", 0.8332, 0.1644, 0.6108], ["N", 0.1669, 0.6583, 0.5966], ["N", 0.3304, 0.9934, 0.5975], ["N", 0.1692, 0.1646, 0.5987], ["N", 0.3311, 0.4969, 0.5968], ["N", 0.5014, 0.8314, 0.5977], ["N", 0.5015, 0.3278, 0.5974], ["N", 0.6656, 0.6597, 0.5977], ["N", 0.8335, 0.9951, 0.5987], ["N", 0.6672, 0.166, 0.5973], ["N", 0.8355, 0.4977, 0.5966], ["N", 0.999, 0.8327, 0.5972], ["N", 0.9972, 0.3285, 0.596], ["Ga", 0.1667, 0.665, 0.5544], ["Ga", 0.333, 0.9995, 0.5547], ["Ga", 0.1669, 0.1661, 0.5554], ["Ga", 0.3328, 0.4997, 0.5545], ["Ga", 0.5001, 0.8329, 0.5548], ["Ga", 0.5003, 0.3324, 0.5548], ["Ga", 0.6666, 0.6659, 0.5548], ["Ga", 0.8337, 0.9992, 0.5554], ["Ga", 0.6671, 0.1671, 0.5547], ["Ga", 0.8337, 0.4994, 0.5544], ["Ga", 0.9997, 0.8339, 0.5547], ["Ga", 0.9997, 0.333, 0.5542], ["N", 0.0, 0.5, 0.5407], ["N", 0.1667, 0.8333, 0.5407], ["N", 0.0, 0.0, 0.5407], ["N", 0.1667, 0.3333, 0.5407], ["N", 0.3333, 0.6667, 0.5407], ["N", 0.3333, 0.1667, 0.5407], ["N", 0.5, 0.5, 0.5407], ["N", 0.6667, 0.8333, 0.5407], ["N", 0.5, 0.0, 0.5407], ["N", 0.6667, 0.3333, 0.5407], ["N", 0.8333, 0.6667, 0.5407], ["N", 0.8333, 0.1667, 0.5407], ["Ga", 0.0, 0.5, 0.4981], ["Ga", 0.1667, 0.8333, 0.4981], ["Ga", 0.0, 0.0, 0.4981], ["Ga", 0.1667, 0.3333, 0.4981], ["Ga", 0.3333, 0.6667, 0.4981], ["Ga", 0.3333, 0.1667, 0.4981], ["Ga", 0.5, 0.5, 0.4981], ["Ga", 0.6667, 0.8333, 0.4981], ["Ga", 0.5, 0.0, 0.4981], ["Ga", 0.6667, 0.3333, 0.4981], ["Ga", 0.8333, 0.6667, 0.4981], ["Ga", 0.8333, 0.1667, 0.4981], ["N", 0.1667, 0.6667, 0.4842], ["N", 0.3333, 1.0, 0.4842], ["N", 0.1667, 0.1667, 0.4842], ["N", 0.3333, 0.5, 0.4842], ["N", 0.5, 0.8333, 0.4842], ["N", 0.5, 0.3333, 0.4842], ["N", 0.6667, 0.6667, 0.4842], ["N", 0.8333, 1.0, 0.4842], ["N", 0.6667, 0.1667, 0.4842], ["N", 0.8333, 0.5, 0.4842], ["N", 0.0, 0.8333, 0.4842], ["N", 1.0, 0.3333, 0.4842], ["Ga", 0.1667, 0.6667, 0.4415], ["Ga", 0.3333, 1.0, 0.4415], ["Ga", 0.1667, 0.1667, 0.4415], ["Ga", 0.3333, 0.5, 0.4415], ["Ga", 0.5, 0.8333, 0.4415], ["Ga", 0.5, 0.3333, 0.4415], ["Ga", 0.6667, 0.6667, 0.4415], ["Ga", 0.8333, 1.0, 0.4415], ["Ga", 0.6667, 0.1667, 0.4415], ["Ga", 0.8333, 0.5, 0.4415], ["Ga", 0.0, 0.8333, 0.4415], ["Ga", 1.0, 0.3333, 0.4415], ["N", 0.0, 0.5, 0.4276], ["N", 0.1667, 0.8333, 0.4276], ["N", 0.0, 0.0, 0.4276], ["N", 0.1667, 0.3333, 0.4276], ["N", 0.3333, 0.6667, 0.4276], ["N", 0.3333, 0.1667, 0.4276], ["N", 0.5, 0.5, 0.4276], ["N", 0.6667, 0.8333, 0.4276], ["N", 0.5, 0.0, 0.4276], ["N", 0.6667, 0.3333, 0.4276], ["N", 0.8333, 0.6667, 0.4276], ["N", 0.8333, 0.1667, 0.4276], ["Ga", 0.0, 0.5, 0.3849], ["Ga", 0.1667, 0.8333, 0.3849], ["Ga", 0.0, 0.0, 0.3849], ["Ga", 0.1667, 0.3333, 0.3849], ["Ga", 0.3333, 0.6667, 0.3849], ["Ga", 0.3333, 0.1667, 0.3849], ["Ga", 0.5, 0.5, 0.3849], ["Ga", 0.6667, 0.8333, 0.3849], ["Ga", 0.5, 0.0, 0.3849], ["Ga", 0.6667, 0.3333, 0.3849], ["Ga", 0.8333, 0.6667, 0.3849], ["Ga", 0.8333, 0.1667, 0.3849], ["N", 0.1667, 0.6667, 0.371], ["N", 0.3333, 1.0, 0.371], ["N", 0.1667, 0.1667, 0.371], ["N", 0.3333, 0.5, 0.371], ["N", 0.5, 0.8333, 0.371], ["N", 0.5, 0.3333, 0.371], ["N", 0.6667, 0.6667, 0.371], ["N", 0.8333, 1.0, 0.371], ["N", 0.6667, 0.1667, 0.371], ["N", 0.8333, 0.5, 0.371], ["N", 0.0, 0.8333, 0.371], ["N", 1.0, 0.3333, 0.371], ["H", 0.3333, 1.0, 0.3488], ["H", 0.1667, 0.1667, 0.3488], ["H", 0.3333, 0.5, 0.3488], ["H", 0.5, 0.8333, 0.3488], ["H", 0.6667, 0.6667, 0.3488], ["H", 0.6667, 0.1667, 0.3488], ["H", 0.8333, 0.5, 0.3488], ["H", 0.0, 0.8333, 0.3488], ["H", 1.0, 0.3333, 0.3488], ["Ga", 0.001, 0.5046, 1.0], ["Ga", 0.1627, 0.8338, 0.0019], ["Ga", 0.9999, 0.0005, 0.0014], ["Ga", 0.1697, 0.3396, 0.9994], ["Ga", 0.3355, 0.6734, 1.0], ["Ga", 0.3336, 0.1683, 0.0001], ["Ga", 0.5062, 0.5089, 0.0013], ["Ga", 0.6704, 0.8343, 0.0047], ["Ga", 0.5003, 0.0034, 0.0002], ["Ga", 0.6651, 0.3322, 0.9995], ["Ga", 0.8359, 0.6703, 0.0007], ["Ga", 0.8326, 0.1624, 0.9984], ["N", 0.1674, 0.6687, 0.0146], ["N", 0.3327, 0.0019, 0.014], ["N", 0.1689, 0.1723, 0.0135], ["N", 0.3359, 0.505, 0.0135], ["N", 0.5017, 0.8382, 0.0144], ["N", 0.5006, 0.3362, 0.0132], ["N", 0.6702, 0.6669, 0.0163], ["N", 0.8373, 0.0043, 0.0156], ["N", 0.6689, 0.1686, 0.0133], ["N", 0.8309, 0.4993, 0.0132], ["N", 0.9986, 0.8341, 0.0158], ["N", 0.9989, 0.3337, 0.0123], ["Ga", 0.1667, 0.6667, 0.0568], ["Ga", 0.3334, 0.0003, 0.0568], ["Ga", 0.1672, 0.1677, 0.0564], ["Ga", 0.3335, 0.5005, 0.0565], ["Ga", 0.4996, 0.834, 0.057], ["Ga", 0.5003, 0.3336, 0.0564], ["Ga", 0.6675, 0.6663, 0.0579], ["Ga", 0.8347, 0.0015, 0.0574], ["Ga", 0.6675, 0.1669, 0.0562], ["Ga", 0.833, 0.5, 0.0563], ["Ga", 0.9995, 0.8332, 0.0575], ["Ga", 0.9996, 0.3329, 0.0558], ["N", 0.0, 0.5, 0.0705], ["N", 0.1667, 0.8333, 0.0705], ["N", 0.0, 0.0, 0.0705], ["N", 0.1667, 0.3333, 0.0705], ["N", 0.3333, 0.6667, 0.0705], ["N", 0.3333, 0.1667, 0.0705], ["N", 0.5, 0.5, 0.0705], ["N", 0.6667, 0.8333, 0.0705], ["N", 0.5, 0.0, 0.0705], ["N", 0.6667, 0.3333, 0.0705], ["N", 0.8333, 0.6667, 0.0705], ["N", 0.8333, 0.1667, 0.0705], ["Ga", 0.0, 0.5, 0.1132], ["Ga", 0.1667, 0.8333, 0.1132], ["Ga", 0.0, 0.0, 0.1132], ["Ga", 0.1667, 0.3333, 0.1132], ["Ga", 0.3333, 0.6667, 0.1132], ["Ga", 0.3333, 0.1667, 0.1132], ["Ga", 0.5, 0.5, 0.1132], ["Ga", 0.6667, 0.8333, 0.1132], ["Ga", 0.5, 0.0, 0.1132], ["Ga", 0.6667, 0.3333, 0.1132], ["Ga", 0.8333, 0.6667, 0.1132], ["Ga", 0.8333, 0.1667, 0.1132], ["N", 0.1667, 0.6667, 0.1271], ["N", 0.3333, 1.0, 0.1271], ["N", 0.1667, 0.1667, 0.1271], ["N", 0.3333, 0.5, 0.1271], ["N", 0.5, 0.8333, 0.1271], ["N", 0.5, 0.3333, 0.1271], ["N", 0.6667, 0.6667, 0.1271], ["N", 0.8333, 1.0, 0.1271], ["N", 0.6667, 0.1667, 0.1271], ["N", 0.8333, 0.5, 0.1271], ["N", 0.0, 0.8333, 0.1271], ["N", 1.0, 0.3333, 0.1271], ["Ga", 0.1667, 0.6667, 0.1697], ["Ga", 0.3333, 1.0, 0.1697], ["Ga", 0.1667, 0.1667, 0.1697], ["Ga", 0.3333, 0.5, 0.1697], ["Ga", 0.5, 0.8333, 0.1697], ["Ga", 0.5, 0.3333, 0.1697], ["Ga", 0.6667, 0.6667, 0.1697], ["Ga", 0.8333, 1.0, 0.1697], ["Ga", 0.6667, 0.1667, 0.1697], ["Ga", 0.8333, 0.5, 0.1697], ["Ga", 0.0, 0.8333, 0.1697], ["Ga", 1.0, 0.3333, 0.1697], ["N", 0.0, 0.5, 0.1837], ["N", 0.1667, 0.8333, 0.1837], ["N", 0.0, 0.0, 0.1837], ["N", 0.1667, 0.3333, 0.1837], ["N", 0.3333, 0.6667, 0.1837], ["N", 0.3333, 0.1667, 0.1837], ["N", 0.5, 0.5, 0.1837], ["N", 0.6667, 0.8333, 0.1837], ["N", 0.5, 0.0, 0.1837], ["N", 0.6667, 0.3333, 0.1837], ["N", 0.8333, 0.6667, 0.1837], ["N", 0.8333, 0.1667, 0.1837], ["Ga", 0.0, 0.5, 0.2263], ["Ga", 0.1667, 0.8333, 0.2263], ["Ga", 0.0, 0.0, 0.2263], ["Ga", 0.1667, 0.3333, 0.2263], ["Ga", 0.3333, 0.6667, 0.2263], ["Ga", 0.3333, 0.1667, 0.2263], ["Ga", 0.5, 0.5, 0.2263], ["Ga", 0.6667, 0.8333, 0.2263], ["Ga", 0.5, 0.0, 0.2263], ["Ga", 0.6667, 0.3333, 0.2263], ["Ga", 0.8333, 0.6667, 0.2263], ["Ga", 0.8333, 0.1667, 0.2263], ["N", 0.1667, 0.6667, 0.2403], ["N", 0.3333, 1.0, 0.2403], ["N", 0.1667, 0.1667, 0.2403], ["N", 0.3333, 0.5, 0.2403], ["N", 0.5, 0.8333, 0.2403], ["N", 0.5, 0.3333, 0.2403], ["N", 0.6667, 0.6667, 0.2403], ["N", 0.8333, 1.0, 0.2403], ["N", 0.6667, 0.1667, 0.2403], ["N", 0.8333, 0.5, 0.2403], ["N", 0.0, 0.8333, 0.2403], ["N", 1.0, 0.3333, 0.2403], ["H", 0.3333, 1.0, 0.2625], ["H", 0.1667, 0.1667, 0.2625], ["H", 0.3333, 0.5, 0.2625], ["H", 0.5, 0.8333, 0.2625], ["H", 0.6667, 0.6667, 0.2625], ["H", 0.6667, 0.1667, 0.2625], ["H", 0.8333, 0.5, 0.2625], ["H", 0.0, 0.8333, 0.2625], ["H", 1.0, 0.3333, 0.2625], ["Be", 0.5919, 0.8806, 0.7266], ["O", 0.3172, 0.7258, 0.8153], ["Be", 0.3285, 0.8871, 0.8824], ["Be", 0.2966, 0.2711, 0.8907], ["O", 0.1545, 0.5424, 0.9088], ["Be", 0.7348, 0.8563, 0.9005], ["Mg", 0.3248, 0.4928, 0.6723], ["O", 0.5912, 0.5073, 0.7006], ["O", 0.7432, 0.4584, 0.7669], ["Be", 0.6328, 0.8233, 0.8151], ["Mg", 0.0922, 0.7889, 0.8297], ["Be", 0.5885, 0.1002, 0.8745], ["Be", 0.5213, 0.8062, 0.8808], ["O", 0.3204, 0.9376, 0.6914], ["Be", 0.2037, 0.943, 0.7101], ["O", 0.8463, 0.1024, 0.763], ["O", 0.5283, 0.3349, 0.8063], ["O", 0.9043, 0.3505, 0.7547], ["O", 0.7255, 0.2516, 0.8016], ["Mg", 0.5137, 0.3357, 0.6755], ["O", 0.8141, 0.1213, 0.9588], ["O", 0.6686, 0.0017, 0.6969], ["O", 0.1412, 0.3315, 0.6506], ["O", 0.5804, 0.1476, 0.9096], ["Mg", 0.1864, 0.1848, 0.6706], ["Be", 0.1386, 0.3615, 0.713], ["O", 0.66, 0.8091, 0.6525], ["Mg", 0.4929, 0.3559, 0.9428], ["Be", 0.663, 0.7031, 0.8434], ["O", 0.3489, 0.154, 0.6534], ["O", 0.6647, 0.5587, 0.8596], ["Mg", 0.5039, 0.8379, 0.6726], ["O", 0.9778, 0.3907, 0.8464], ["Mg", 0.5253, 0.3508, 0.8479], ["O", 0.7126, 0.7111, 0.917], ["O", 0.0403, 0.6694, 0.7373], ["O", 0.1285, 0.7772, 0.6481], ["O", 0.9424, 0.6054, 0.8508], ["O", 0.2532, 0.9082, 0.8563], ["Be", 0.361, 0.6064, 0.827], ["O", 0.1112, 0.2989, 0.7461], ["Be", 0.3731, 0.0258, 0.6642], ["O", 0.4773, 0.9144, 0.8725], ["Mg", 0.817, 0.2076, 0.8332], ["Mg", 0.6609, 0.6329, 0.6673], ["O", 0.9804, 0.2911, 0.6982], ["Mg", 0.4649, 0.848, 0.9327], ["Mg", 0.8517, 0.1085, 0.7185], ["O", 0.8446, 0.6499, 0.6514], ["Be", 0.6018, 0.4309, 0.7795], ["Be", 0.0042, 0.8493, 0.9506], ["Be", 0.8528, 0.0624, 0.8669], ["O", 0.2726, 0.6998, 0.7552], ["Be", 0.8314, 0.3888, 0.7801], ["O", 0.4901, 0.018, 0.9597], ["O", 0.1659, 0.063, 0.7052], ["O", 0.8869, 0.9531, 0.7059], ["Mg", 0.2214, 0.2102, 0.7347], ["Mg", 0.3029, 0.9904, 0.9416], ["O", 0.5353, 0.5386, 0.9607], ["O", 0.9277, 0.9131, 0.7635], ["Mg", 0.8256, 0.4503, 0.9364], ["O", 0.1704, 0.1259, 0.9034], ["Mg", 0.1429, 0.3618, 0.8406], ["O", 0.693, 0.3527, 0.6526], ["Be", 0.3363, 0.0619, 0.7719], ["Be", 0.9559, 0.5003, 0.8297], ["Be", 0.9333, 0.676, 0.7147], ["O", 0.2621, 0.3389, 0.7005], ["Mg", 0.6924, 0.4321, 0.7231], ["Mg", 0.0442, 0.3884, 0.9377], ["O", 0.3389, 0.6669, 0.6523], ["O", 0.5475, 0.1731, 0.8482], ["O", 0.6453, 0.3161, 0.9574], ["Mg", 0.5455, 0.5884, 0.8903], ["Be", 0.9881, 0.3117, 0.6637], ["O", 0.9949, 0.8469, 0.916], ["O", 0.5746, 0.2301, 0.7052], ["O", 0.4802, 0.4796, 0.6502], ["Mg", 0.1646, 0.1704, 0.9449], ["Be", 0.3121, 0.6622, 0.725], ["O", 0.8677, 0.5168, 0.6982], ["Be", 0.9696, 0.2594, 0.7592], ["O", 0.885, 0.3383, 0.9141], ["O", 0.6908, 0.8361, 0.7451], ["Mg", 0.5947, 0.6228, 0.7341], ["O", 0.6897, 0.8258, 0.9656], ["Mg", 0.9139, 0.6556, 0.7693], ["Mg", 0.462, 0.0391, 0.7215], ["Be", 0.0191, 0.9857, 0.9022], ["Mg", 0.4295, 0.8369, 0.7788], ["O", 0.0068, 0.0047, 0.6547], ["O", 0.9833, 0.4698, 0.6521], ["O", 0.9709, 0.5194, 0.7974], ["O", 0.2657, 0.1562, 0.7738], ["O", 0.2983, 0.8533, 0.9148], ["O", 0.3353, 0.6832, 0.9599], ["Be", 0.8136, 0.9493, 0.765], ["O", 0.2911, 0.5354, 0.8595], ["O", 0.0197, 0.9949, 0.962], ["Be", 0.0166, 0.9539, 0.6928], ["Be", 0.2833, 0.5874, 0.8889], ["O", 0.3245, 0.2693, 0.8583], ["Mg", 0.3622, 0.5333, 0.9399], ["O", 0.8414, 0.1719, 0.6514], ["Be", 0.5612, 0.2059, 0.8115], ["O", 0.3994, 0.3987, 0.9109], ["Be", 0.1723, 0.781, 0.7555], ["Mg", 0.6709, 0.1699, 0.6737], ["O", 0.0237, 0.8128, 0.6945], ["O", 0.7444, 0.1123, 0.8703], ["Be", 0.8419, 0.841, 0.7335], ["Be", 0.8426, 0.4844, 0.6647], ["O", 0.7792, 0.8372, 0.8238], ["Be", 0.8114, 0.5803, 0.8691], ["O", 0.4291, 0.6808, 0.9049], ["Mg", 0.4276, 0.9317, 0.8306], ["O", 0.5276, 0.6685, 0.8241], ["Mg", 0.1682, 0.6864, 0.9391], ["O", 0.51, 0.4762, 0.7633], ["O", 0.4649, 0.7334, 0.7122], ["O", 0.3376, 0.1746, 0.9587], ["Mg", 0.0924, 0.9738, 0.7846], ["O", 0.5987, 0.9351, 0.8065], ["Mg", 0.7631, 0.1417, 0.9125], ["Be", 0.5792, 0.1606, 0.9422], ["Be", 0.9983, 0.7621, 0.6628], ["O", 0.9406, 0.116, 0.8384], ["O", 0.0617, 0.9612, 0.8281], ["Mg", 0.8161, 0.9842, 0.668], ["Mg", 0.9945, 0.4768, 0.7219], ["Mg", 0.6674, 0.0873, 0.7771], ["O", 0.8885, 0.9879, 0.8915], ["O", 0.8126, 0.6866, 0.7321], ["O", 0.6657, 0.9338, 0.9198], ["Mg", 0.1629, 0.6405, 0.6694], ["O", 0.2537, 0.4543, 0.8059], ["O", 0.1813, 0.3504, 0.9578], ["O", 0.8428, 0.5677, 0.9027], ["O", 0.441, 0.0576, 0.7941], ["Be", 0.6915, 0.6944, 0.9512], ["Be", 0.853, 0.705, 0.916], ["Mg", 0.2267, 0.069, 0.8522], ["O", 0.192, 0.5442, 0.7055], ["Mg", 0.1751, 0.5723, 0.789], ["Mg", 0.3574, 0.3626, 0.7897], ["O", 0.1054, 0.8013, 0.7868], ["O", 0.4996, 0.0109, 0.6509], ["O", 0.0026, 0.5176, 0.96], ["O", 0.8414, 0.6921, 0.9602], ["Be", 0.9244, 0.968, 0.8295], ["O", 0.5437, 0.9639, 0.7472], ["Be", 0.7403, 0.964, 0.9495], ["O", 0.6418, 0.7848, 0.8719], ["O", 0.1404, 0.8336, 0.9618], ["O", 0.2706, 0.9528, 0.7448], ["Mg", 0.9794, 0.4814, 0.8838]]}, "structure_after_r2scan": {"lattice_angstrom": [[9.567, 5.524, 0.0], [-9.567, 5.524, 0.0], [0.0, 0.0, 45.901]], "sites_fractional": [["Ga", 0.9999, 0.4952, 0.6108], ["Ga", 0.1628, 0.8239, 0.6093], ["Ga", 0.0032, 0.999, 0.6132], ["Ga", 0.1633, 0.333, 0.6107], ["Ga", 0.3355, 0.6653, 0.6114], ["Ga", 0.338, 0.1636, 0.6118], ["Ga", 0.4945, 0.4928, 0.6107], ["Ga", 0.6657, 0.8268, 0.6114], ["Ga", 0.5023, 0.0005, 0.6103], ["Ga", 0.6723, 0.3354, 0.612], ["Ga", 0.8356, 0.6634, 0.61], ["Ga", 0.834, 0.1657, 0.6105], ["N", 0.1677, 0.6596, 0.5964], ["N", 0.3313, 0.9946, 0.5974], ["N", 0.1703, 0.1661, 0.5986], ["N", 0.3318, 0.4979, 0.5968], ["N", 0.5023, 0.8328, 0.5975], ["N", 0.5028, 0.3295, 0.5975], ["N", 0.6658, 0.6608, 0.5975], ["N", 0.8343, 0.9964, 0.5983], ["N", 0.6681, 0.1675, 0.5971], ["N", 0.8364, 0.4988, 0.5965], ["N", 0.9993, 0.8335, 0.5969], ["N", 0.998, 0.3301, 0.5959], ["Ga", 0.1668, 0.665, 0.5545], ["Ga", 0.333, 0.9996, 0.5548], ["Ga", 0.1671, 0.1665, 0.5555], ["Ga", 0.3329, 0.4999, 0.5547], ["Ga", 0.5002, 0.8331, 0.5549], ["Ga", 0.5007, 0.3328, 0.555], ["Ga", 0.6665, 0.6659, 0.5549], ["Ga", 0.8338, 0.9995, 0.5554], ["Ga", 0.6672, 0.1674, 0.5548], ["Ga", 0.8338, 0.4996, 0.5545], ["Ga", 0.9997, 0.834, 0.5547], ["Ga", 0.9998, 0.3333, 0.5542], ["N", 0.0, 0.5, 0.5407], ["N", 0.1667, 0.8333, 0.5407], ["N", 0.0, 0.0, 0.5407], ["N", 0.1667, 0.3333, 0.5407], ["N", 0.3333, 0.6667, 0.5407], ["N", 0.3333, 0.1667, 0.5407], ["N", 0.5, 0.5, 0.5407], ["N", 0.6667, 0.8333, 0.5407], ["N", 0.5, 0.0, 0.5407], ["N", 0.6667, 0.3333, 0.5407], ["N", 0.8333, 0.6667, 0.5407], ["N", 0.8333, 0.1667, 0.5407], ["Ga", 0.0, 0.5, 0.4981], ["Ga", 0.1667, 0.8333, 0.4981], ["Ga", 0.0, 0.0, 0.4981], ["Ga", 0.1667, 0.3333, 0.4981], ["Ga", 0.3333, 0.6667, 0.4981], ["Ga", 0.3333, 0.1667, 0.4981], ["Ga", 0.5, 0.5, 0.4981], ["Ga", 0.6667, 0.8333, 0.4981], ["Ga", 0.5, 0.0, 0.4981], ["Ga", 0.6667, 0.3333, 0.4981], ["Ga", 0.8333, 0.6667, 0.4981], ["Ga", 0.8333, 0.1667, 0.4981], ["N", 0.1667, 0.6667, 0.4842], ["N", 0.3333, 1.0, 0.4842], ["N", 0.1667, 0.1667, 0.4842], ["N", 0.3333, 0.5, 0.4842], ["N", 0.5, 0.8333, 0.4842], ["N", 0.5, 0.3333, 0.4842], ["N", 0.6667, 0.6667, 0.4842], ["N", 0.8333, 1.0, 0.4842], ["N", 0.6667, 0.1667, 0.4842], ["N", 0.8333, 0.5, 0.4842], ["N", 0.0, 0.8333, 0.4842], ["N", 1.0, 0.3333, 0.4842], ["Ga", 0.1667, 0.6667, 0.4415], ["Ga", 0.3333, 1.0, 0.4415], ["Ga", 0.1667, 0.1667, 0.4415], ["Ga", 0.3333, 0.5, 0.4415], ["Ga", 0.5, 0.8333, 0.4415], ["Ga", 0.5, 0.3333, 0.4415], ["Ga", 0.6667, 0.6667, 0.4415], ["Ga", 0.8333, 1.0, 0.4415], ["Ga", 0.6667, 0.1667, 0.4415], ["Ga", 0.8333, 0.5, 0.4415], ["Ga", 0.0, 0.8333, 0.4415], ["Ga", 1.0, 0.3333, 0.4415], ["N", 0.0, 0.5, 0.4276], ["N", 0.1667, 0.8333, 0.4276], ["N", 0.0, 0.0, 0.4276], ["N", 0.1667, 0.3333, 0.4276], ["N", 0.3333, 0.6667, 0.4276], ["N", 0.3333, 0.1667, 0.4276], ["N", 0.5, 0.5, 0.4276], ["N", 0.6667, 0.8333, 0.4276], ["N", 0.5, 0.0, 0.4276], ["N", 0.6667, 0.3333, 0.4276], ["N", 0.8333, 0.6667, 0.4276], ["N", 0.8333, 0.1667, 0.4276], ["Ga", 0.0, 0.5, 0.3849], ["Ga", 0.1667, 0.8333, 0.3849], ["Ga", 0.0, 0.0, 0.3849], ["Ga", 0.1667, 0.3333, 0.3849], ["Ga", 0.3333, 0.6667, 0.3849], ["Ga", 0.3333, 0.1667, 0.3849], ["Ga", 0.5, 0.5, 0.3849], ["Ga", 0.6667, 0.8333, 0.3849], ["Ga", 0.5, 0.0, 0.3849], ["Ga", 0.6667, 0.3333, 0.3849], ["Ga", 0.8333, 0.6667, 0.3849], ["Ga", 0.8333, 0.1667, 0.3849], ["N", 0.1667, 0.6667, 0.371], ["N", 0.3333, 1.0, 0.371], ["N", 0.1667, 0.1667, 0.371], ["N", 0.3333, 0.5, 0.371], ["N", 0.5, 0.8333, 0.371], ["N", 0.5, 0.3333, 0.371], ["N", 0.6667, 0.6667, 0.371], ["N", 0.8333, 1.0, 0.371], ["N", 0.6667, 0.1667, 0.371], ["N", 0.8333, 0.5, 0.371], ["N", 0.0, 0.8333, 0.371], ["N", 1.0, 0.3333, 0.371], ["H", 0.3333, 1.0, 0.3488], ["H", 0.1667, 0.1667, 0.3488], ["H", 0.3333, 0.5, 0.3488], ["H", 0.5, 0.8333, 0.3488], ["H", 0.6667, 0.6667, 0.3488], ["H", 0.6667, 0.1667, 0.3488], ["H", 0.8333, 0.5, 0.3488], ["H", 0.0, 0.8333, 0.3488], ["H", 1.0, 0.3333, 0.3488], ["Ga", 0.9993, 0.5048, 0.9997], ["Ga", 0.1614, 0.8343, 0.0014], ["Ga", 0.9989, 0.0013, 0.001], ["Ga", 0.168, 0.3398, 0.9992], ["Ga", 0.3339, 0.6738, 0.9993], ["Ga", 0.3321, 0.1684, 0.9998], ["Ga", 0.5047, 0.5093, 0.001], ["Ga", 0.6685, 0.8347, 0.0046], ["Ga", 0.4981, 0.003, 0.9997], ["Ga", 0.6635, 0.3318, 0.9994], ["Ga", 0.8345, 0.6713, 0.0006], ["Ga", 0.8298, 0.1617, 0.9982], ["N", 0.166, 0.6691, 0.0143], ["N", 0.3313, 0.0023, 0.0139], ["N", 0.168, 0.1729, 0.0135], ["N", 0.3344, 0.5056, 0.0133], ["N", 0.4996, 0.8382, 0.0143], ["N", 0.4993, 0.3364, 0.0131], ["N", 0.669, 0.6676, 0.0163], ["N", 0.836, 0.0042, 0.0155], ["N", 0.6666, 0.1683, 0.0133], ["N", 0.8295, 0.5, 0.013], ["N", 0.9979, 0.8351, 0.0156], ["N", 0.9972, 0.3337, 0.0122], ["Ga", 0.1667, 0.6669, 0.0565], ["Ga", 0.3331, 0.0003, 0.0565], ["Ga", 0.167, 0.1677, 0.0562], ["Ga", 0.3333, 0.5008, 0.0562], ["Ga", 0.499, 0.834, 0.0567], ["Ga", 0.5, 0.3337, 0.0562], ["Ga", 0.6674, 0.6663, 0.0577], ["Ga", 0.8347, 0.0016, 0.0572], ["Ga", 0.667, 0.1668, 0.0561], ["Ga", 0.8327, 0.5, 0.0561], ["Ga", 0.9995, 0.8335, 0.0572], ["Ga", 0.9993, 0.3328, 0.0556], ["N", 0.0, 0.5, 0.0705], ["N", 0.1667, 0.8333, 0.0705], ["N", 0.0, 0.0, 0.0705], ["N", 0.1667, 0.3333, 0.0705], ["N", 0.3333, 0.6667, 0.0705], ["N", 0.3333, 0.1667, 0.0705], ["N", 0.5, 0.5, 0.0705], ["N", 0.6667, 0.8333, 0.0705], ["N", 0.5, 0.0, 0.0705], ["N", 0.6667, 0.3333, 0.0705], ["N", 0.8333, 0.6667, 0.0705], ["N", 0.8333, 0.1667, 0.0705], ["Ga", 0.0, 0.5, 0.1132], ["Ga", 0.1667, 0.8333, 0.1132], ["Ga", 0.0, 0.0, 0.1132], ["Ga", 0.1667, 0.3333, 0.1132], ["Ga", 0.3333, 0.6667, 0.1132], ["Ga", 0.3333, 0.1667, 0.1132], ["Ga", 0.5, 0.5, 0.1132], ["Ga", 0.6667, 0.8333, 0.1132], ["Ga", 0.5, 0.0, 0.1132], ["Ga", 0.6667, 0.3333, 0.1132], ["Ga", 0.8333, 0.6667, 0.1132], ["Ga", 0.8333, 0.1667, 0.1132], ["N", 0.1667, 0.6667, 0.1271], ["N", 0.3333, 1.0, 0.1271], ["N", 0.1667, 0.1667, 0.1271], ["N", 0.3333, 0.5, 0.1271], ["N", 0.5, 0.8333, 0.1271], ["N", 0.5, 0.3333, 0.1271], ["N", 0.6667, 0.6667, 0.1271], ["N", 0.8333, 1.0, 0.1271], ["N", 0.6667, 0.1667, 0.1271], ["N", 0.8333, 0.5, 0.1271], ["N", 0.0, 0.8333, 0.1271], ["N", 1.0, 0.3333, 0.1271], ["Ga", 0.1667, 0.6667, 0.1697], ["Ga", 0.3333, 1.0, 0.1697], ["Ga", 0.1667, 0.1667, 0.1697], ["Ga", 0.3333, 0.5, 0.1697], ["Ga", 0.5, 0.8333, 0.1697], ["Ga", 0.5, 0.3333, 0.1697], ["Ga", 0.6667, 0.6667, 0.1697], ["Ga", 0.8333, 1.0, 0.1697], ["Ga", 0.6667, 0.1667, 0.1697], ["Ga", 0.8333, 0.5, 0.1697], ["Ga", 0.0, 0.8333, 0.1697], ["Ga", 1.0, 0.3333, 0.1697], ["N", 0.0, 0.5, 0.1837], ["N", 0.1667, 0.8333, 0.1837], ["N", 0.0, 0.0, 0.1837], ["N", 0.1667, 0.3333, 0.1837], ["N", 0.3333, 0.6667, 0.1837], ["N", 0.3333, 0.1667, 0.1837], ["N", 0.5, 0.5, 0.1837], ["N", 0.6667, 0.8333, 0.1837], ["N", 0.5, 0.0, 0.1837], ["N", 0.6667, 0.3333, 0.1837], ["N", 0.8333, 0.6667, 0.1837], ["N", 0.8333, 0.1667, 0.1837], ["Ga", 0.0, 0.5, 0.2263], ["Ga", 0.1667, 0.8333, 0.2263], ["Ga", 0.0, 0.0, 0.2263], ["Ga", 0.1667, 0.3333, 0.2263], ["Ga", 0.3333, 0.6667, 0.2263], ["Ga", 0.3333, 0.1667, 0.2263], ["Ga", 0.5, 0.5, 0.2263], ["Ga", 0.6667, 0.8333, 0.2263], ["Ga", 0.5, 0.0, 0.2263], ["Ga", 0.6667, 0.3333, 0.2263], ["Ga", 0.8333, 0.6667, 0.2263], ["Ga", 0.8333, 0.1667, 0.2263], ["N", 0.1667, 0.6667, 0.2403], ["N", 0.3333, 1.0, 0.2403], ["N", 0.1667, 0.1667, 0.2403], ["N", 0.3333, 0.5, 0.2403], ["N", 0.5, 0.8333, 0.2403], ["N", 0.5, 0.3333, 0.2403], ["N", 0.6667, 0.6667, 0.2403], ["N", 0.8333, 1.0, 0.2403], ["N", 0.6667, 0.1667, 0.2403], ["N", 0.8333, 0.5, 0.2403], ["N", 0.0, 0.8333, 0.2403], ["N", 1.0, 0.3333, 0.2403], ["H", 0.3333, 1.0, 0.2625], ["H", 0.1667, 0.1667, 0.2625], ["H", 0.3333, 0.5, 0.2625], ["H", 0.5, 0.8333, 0.2625], ["H", 0.6667, 0.6667, 0.2625], ["H", 0.6667, 0.1667, 0.2625], ["H", 0.8333, 0.5, 0.2625], ["H", 0.0, 0.8333, 0.2625], ["H", 1.0, 0.3333, 0.2625], ["Be", 0.5937, 0.8827, 0.7261], ["O", 0.3055, 0.7155, 0.8134], ["Be", 0.3245, 0.8853, 0.8809], ["Be", 0.2966, 0.2686, 0.8904], ["O", 0.151, 0.5412, 0.9086], ["Be", 0.7298, 0.8549, 0.9], ["Mg", 0.3245, 0.4967, 0.6734], ["O", 0.5987, 0.5116, 0.7004], ["O", 0.7443, 0.4486, 0.7639], ["Be", 0.6257, 0.8189, 0.8155], ["Mg", 0.0864, 0.7835, 0.8285], ["Be", 0.5867, 0.0981, 0.8736], ["Be", 0.5135, 0.8, 0.8793], ["O", 0.3223, 0.9361, 0.6903], ["Be", 0.2086, 0.9448, 0.7097], ["O", 0.8317, 0.1131, 0.7624], ["O", 0.5355, 0.341, 0.8062], ["O", 0.9633, 0.3924, 0.7626], ["O", 0.7285, 0.2549, 0.8], ["Mg", 0.5154, 0.3392, 0.6751], ["O", 0.8047, 0.1188, 0.9588], ["O", 0.6727, 0.0043, 0.6971], ["O", 0.1402, 0.3331, 0.6504], ["O", 0.5766, 0.1459, 0.9095], ["Mg", 0.1873, 0.1841, 0.6699], ["Be", 0.1313, 0.3507, 0.7119], ["O", 0.6616, 0.8124, 0.6521], ["Mg", 0.4918, 0.3561, 0.9426], ["Be", 0.656, 0.6992, 0.8433], ["O", 0.3522, 0.1561, 0.6529], ["O", 0.6625, 0.5575, 0.8601], ["Mg", 0.5055, 0.8406, 0.6725], ["O", 0.9657, 0.3904, 0.8451], ["Mg", 0.5295, 0.3489, 0.8481], ["O", 0.7078, 0.7119, 0.9174], ["O", 0.0431, 0.6743, 0.737], ["O", 0.1258, 0.7764, 0.6474], ["O", 0.942, 0.6091, 0.8546], ["O", 0.2506, 0.9073, 0.8548], ["Be", 0.3475, 0.5992, 0.8258], ["O", 0.0877, 0.2662, 0.7422], ["Be", 0.3787, 0.0302, 0.664], ["O", 0.4723, 0.9105, 0.8711], ["Mg", 0.8042, 0.2075, 0.8335], ["Mg", 0.6624, 0.637, 0.6674], ["O", 0.9754, 0.2984, 0.6975], ["Mg", 0.459, 0.8455, 0.9313], ["Mg", 0.8682, 0.1156, 0.7191], ["O", 0.8431, 0.6517, 0.6508], ["Be", 0.606, 0.428, 0.7781], ["Be", 0.0017, 0.8513, 0.9507], ["Be", 0.8514, 0.0635, 0.8666], ["O", 0.2681, 0.6933, 0.7539], ["Be", 0.8383, 0.3972, 0.7818], ["O", 0.4842, 0.0145, 0.9593], ["O", 0.1682, 0.0611, 0.7038], ["O", 0.8899, 0.9548, 0.7056], ["Mg", 0.219, 0.2025, 0.7342], ["Mg", 0.2999, 0.9903, 0.9406], ["O", 0.5329, 0.5384, 0.9606], ["O", 0.9316, 0.939, 0.7635], ["Mg", 0.8206, 0.4406, 0.9361], ["O", 0.1662, 0.1222, 0.9027], ["Mg", 0.1257, 0.3551, 0.8383], ["O", 0.6953, 0.3544, 0.6525], ["Be", 0.3367, 0.0625, 0.7716], ["Be", 0.9438, 0.506, 0.8316], ["Be", 0.9342, 0.6798, 0.7152], ["O", 0.2598, 0.3358, 0.7], ["Mg", 0.6902, 0.4255, 0.7219], ["Mg", 0.0434, 0.3893, 0.9374], ["O", 0.3396, 0.6701, 0.6518], ["O", 0.56, 0.1786, 0.8473], ["O", 0.6417, 0.3125, 0.9574], ["Mg", 0.5449, 0.5866, 0.8907], ["Be", 0.9873, 0.3165, 0.6631], ["O", 0.9896, 0.8444, 0.9162], ["O", 0.5725, 0.2278, 0.7042], ["O", 0.4806, 0.4824, 0.6503], ["Mg", 0.1642, 0.1719, 0.9441], ["Be", 0.3136, 0.6613, 0.724], ["O", 0.8696, 0.5167, 0.6986], ["Be", 0.972, 0.2598, 0.7612], ["O", 0.8844, 0.3342, 0.9135], ["O", 0.6917, 0.8404, 0.7453], ["Mg", 0.605, 0.6267, 0.7347], ["O", 0.6814, 0.8248, 0.9656], ["Mg", 0.9152, 0.6557, 0.7693], ["Mg", 0.4615, 0.0368, 0.7212], ["Be", 0.0131, 0.9823, 0.9022], ["Mg", 0.4282, 0.8122, 0.7778], ["O", 0.0068, 0.0057, 0.654], ["O", 0.9841, 0.4724, 0.6517], ["O", 0.9516, 0.5426, 0.8004], ["O", 0.2674, 0.1578, 0.7738], ["O", 0.2937, 0.8534, 0.9136], ["O", 0.3308, 0.6821, 0.9593], ["Be", 0.8086, 0.9619, 0.765], ["O", 0.2735, 0.5269, 0.8581], ["O", 0.0191, 0.998, 0.9616], ["Be", 0.0173, 0.9521, 0.6926], ["Be", 0.2758, 0.5811, 0.8878], ["O", 0.3306, 0.2632, 0.8587], ["Mg", 0.3586, 0.5327, 0.9393], ["O", 0.8425, 0.1738, 0.6508], ["Be", 0.5647, 0.2107, 0.8109], ["O", 0.3952, 0.3961, 0.9109], ["Be", 0.1753, 0.7871, 0.7551], ["Mg", 0.6755, 0.1712, 0.674], ["O", 0.0207, 0.8103, 0.6938], ["O", 0.7406, 0.1084, 0.8704], ["Be", 0.847, 0.8514, 0.735], ["Be", 0.8446, 0.4829, 0.6651], ["O", 0.7717, 0.8353, 0.8241], ["Be", 0.8076, 0.5818, 0.8715], ["O", 0.422, 0.6755, 0.9036], ["Mg", 0.4192, 0.924, 0.8285], ["O", 0.5183, 0.6631, 0.8238], ["Mg", 0.1633, 0.6866, 0.9381], ["O", 0.5143, 0.475, 0.7625], ["O", 0.4665, 0.7334, 0.711], ["O", 0.3357, 0.175, 0.9584], ["Mg", 0.0907, 0.9808, 0.7853], ["O", 0.5887, 0.927, 0.8059], ["Mg", 0.7584, 0.1388, 0.9122], ["Be", 0.5747, 0.1569, 0.9421], ["Be", 0.9958, 0.7612, 0.6623], ["O", 0.9378, 0.1189, 0.8378], ["O", 0.0538, 0.959, 0.8283], ["Mg", 0.817, 0.9869, 0.6684], ["Mg", 0.0031, 0.4841, 0.7231], ["Mg", 0.6465, 0.081, 0.7774], ["O", 0.8843, 0.986, 0.8909], ["O", 0.8207, 0.6976, 0.7341], ["O", 0.6605, 0.9318, 0.9195], ["Mg", 0.1649, 0.6455, 0.6695], ["O", 0.2433, 0.4454, 0.8041], ["O", 0.179, 0.35, 0.9576], ["O", 0.83, 0.563, 0.905], ["O", 0.4479, 0.0664, 0.7932], ["Be", 0.6864, 0.6953, 0.9514], ["Be", 0.8464, 0.7025, 0.9182], ["Mg", 0.2162, 0.0639, 0.8531], ["O", 0.1947, 0.5445, 0.7043], ["Mg", 0.1509, 0.5562, 0.7862], ["Mg", 0.3637, 0.3651, 0.7903], ["O", 0.1107, 0.8133, 0.7856], ["O", 0.5042, 0.0148, 0.6505], ["O", 0.9987, 0.5155, 0.9598], ["O", 0.8393, 0.6984, 0.9604], ["Be", 0.9177, 0.9667, 0.8293], ["O", 0.5341, 0.9536, 0.747], ["Be", 0.7314, 0.9621, 0.9493], ["O", 0.636, 0.7805, 0.8718], ["O", 0.1381, 0.8344, 0.9614], ["O", 0.2742, 0.9571, 0.7435], ["Mg", 0.9787, 0.4793, 0.8835]]}, "definitions": "The barrier for holes is the channel's valence edge less the insulator's, and that for electrons is the insulator's conduction edge less the channel's. By our own rule, the glass's valence edge passes over one filled level for every 20 anions, which in oxides usually puts it 0.2 to 0.7 eV under the highest, and with nitrogen can put it further. Its conduction edge passes over up to as many empty levels that are spread over fewer than ten atoms.", "run_times": ["r²SCAN and HSE06 on the channel's crystal (4 atoms): 11 s on 16 vCPUs (Intel Xeon).", "melt, quench and vibrations of the glass with PET-MAD, 6 runs (140 atoms): 1,438 to 3,359 s each on 4 vCPUs (AMD EPYC, Intel Xeon).", "r²SCAN relaxation of the glass in the DFT code, 6 runs (140 atoms): 114 to 483 s each on 16 vCPUs (AMD EPYC, Intel Xeon).", "levels of the glass in the DFT code, once with HSE06 and twice with dielectric-dependent PBE0, 6 runs (140 atoms): 265 to 585 s each on 16 vCPUs (AMD EPYC, Intel Xeon).", "melt and quench of the insulator on the channel with PET-MAD, 10 runs (325 atoms): 763 to 2,789 s each on 16 vCPUs (AMD EPYC, Intel Xeon).", "r²SCAN relaxation of the stack in the DFT code, 10 runs (415 atoms): 359 to 838 s each on 16 vCPUs (AMD EPYC, Intel Xeon)."]}